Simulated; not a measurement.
{"material": "amorphous SiO₂/largely crystalline HfO₂ with an oxide layer of 75% P and 25% La", "family": "dipole layers between amorphous silica and largely crystalline hafnia", "design": {"dopant": "La", "codopant": "P", "share": 75}, "added_cations_1e14_per_cm2": {"La": 1.81, "P": 5.44}, "method": "Learned potentials made this structure. NEP89 quenched the two films, and PET-MAD relaxed them, and then, with every mass set to 25 u, melted the middle of the stack at 5000 K, held it at 3200 K for 4.5 ps, cooled it to 1400 K in 9 ps and then to 100 K, and relaxed it. r²SCAN at 500 eV (PAW, Γ point, dipole correction) then relaxed it for up to 12 steps, towards 0.12 eV/Å. Atoms tagged 0 stayed where the potentials put them, and those tagged 2 moved as one body. The undoped stacks' and crystalline oxides' values were calculated beforehand in the DFT code, with the same PAW files. A threshold shift is the vacuum step of a blank, which is the same stack with a layer of HfO₂, less this stack's. In trials with P alone, no chain of bonds joined the silica to the hafnia in 3 of 16 cells. The shift of such a cell is that of two separate faces with the oxide between them, and not of a bonded gate stack.", "check_against_measurements": "This method missed its check: for six elements, differences between mean shifts were 0.32 V off, where 0.25 was allowed and predicting no change gives 0.44. That supports a large change's direction, and not its size. The other quantities are unchecked. No measured shift was compared for P.", "limits": "There is no silicon channel, gate metal or fixed charge, and the layer was put at the interface by hand. The potentials have no explicit long-range electrostatics. PET-MAD's energies favour large dipoles more than r²SCAN's do, so it probably exaggerates differences between layers. The slab's free faces can set its gap. The melt's height is fixed by an assumed volume for each oxide, which the added thickness mostly repeats.", "note": "This is one small glass. Its step scatters from glass to glass by 0.6 to 1.2 V, depending on the layer, so only the mean of many is a prediction. A state's shares are as the DFT code divides it among the atoms, and another division would give other shares.", "zero_of_the_shifts": "The blank only adds HfO₂ to HfO₂, which should shift nothing, yet its vacuum step lies 0.26 ± 0.05 V from that of the stack with no layer, for an unknown cause. So the zero of these shifts is unsure by about that much, and those from the blank were mostly more negative than the measured ones.", "threshold_shift_of_all_cells_V": {"mean": -0.51, "standard_error": 0.103, "cells": 127, "mean_from_the_stack_with_no_layer": -0.246}, "r2SCAN": {"vacuum_step_hafnia_less_silica_eV": -1.777, "slab_gap_eV": 2.82, "highest_filled_state_shares": {"O": 0.94, "Si": 0.01, "Hf": 0.0, "P": 0.05, "La": 0.01}, "lowest_empty_state_shares": {"O": 0.44, "Si": 0.0, "Hf": 0.56, "P": 0.0, "La": 0.0}, "threshold_shift_V": 0.185, "largest_force_left_eV_per_angstrom": 0.108, "dopants": {"La": {"effective_coordination_number": 5.33, "oxygen_bond_angstrom": 2.464, "share_of_its_oxygens_on_Si": 0.18, "share_of_its_oxygens_on_Hf": 0.45}, "P": {"effective_coordination_number": 3.92, "oxygen_bond_angstrom": 1.537, "share_of_its_oxygens_on_Si": 0.21, "share_of_its_oxygens_on_Hf": 0.5}}, "Si_O_Si_bridges": 44, "oxygens_on_one_Si": 8, "O_O_bonds": 0}, "structure_from_the_learned_potentials": {"cell_angstrom": [10.5, 10.5, 30.0], "elements": "O O O Si O Si O Si O O O Si Si O Si O Si O O Si O O O Si Si O O O Si Si O Si O Si O Si O Si O Si O O Si O Si O O O O Si O O O O O O O O O O Si O Si O Si O O O O O Si O O O O O Hf O Hf Hf Hf Hf O O O O Hf O O Hf O O Hf O O Hf O O Hf O O O Hf O O O O Hf O Hf Hf O O O Hf O Hf O Hf O Hf O O Hf O O O O O O O O O O Hf Hf O Hf O Hf O O Hf O O O P O P P P P O O O O O O O O La O La O O O O O O P", "tags": "00010110010111000001011011011100011010101001101101001010110000110101000111112111221121212222221222112111212122122211121211122221211211212212211211111111111111111111111111", "positions_angstrom": [[5.747, 2.725, 7.567], [1.735, 3.892, 5.598], [0.318, 4.396, 7.744], [6.429, 2.88, 9.066], [6.294, 5.914, 7.427], [3.735, 3.98, 10.344], [0.094, 4.346, 10.302], [0.259, 4.372, 6.117], [9.318, 0.576, 5.336], [6.526, 4.857, 12.273], [5.131, 6.697, 5.331], [9.328, 9.1, 11.121], [1.023, 4.916, 9.12], [8.994, 2.918, 11.761], [8.843, 1.992, 5.996], [10.344, 5.91, 5.714], [7.461, 5.685, 8.529], [9.013, 8.357, 5.976], [1.593, 8.544, 7.7], [6.4, 8.641, 11.199], [6.5, 4.325, 5.376], [5.426, 9.083, 9.97], [8.909, 0.122, 11.615], [5.953, 2.95, 5.978], [1.341, 8.123, 9.258], [5.661, 7.302, 11.769], [3.918, 0.04, 8.563], [8.029, 4.22, 14.43], [7.004, 5.265, 13.775], [4.136, 8.954, 8.975], [9.634, 3.344, 5.507], [9.035, 6.769, 6.178], [1.346, 0.962, 8.369], [10.164, 4.073, 11.822], [7.258, 8.831, 15.372], [6.416, 5.857, 5.797], [0.112, 8.89, 10.086], [2.049, 9.017, 6.218], [7.306, 1.784, 9.966], [10.226, 0.905, 8.4], [6.942, 6.207, 9.955], [4.352, 7.884, 7.67], [3.193, 3.701, 6.326], [1.04, 6.536, 9.251], [5.893, 5.848, 11.15], [0.735, 9.336, 5.36], [2.832, 8.458, 9.854], [2.536, 4.345, 9.309], [9.304, 1.963, 7.565], [6.519, 8.252, 14.004], [8.743, 6.346, 7.751], [9.842, 10.011, 7.673], [7.374, 6.846, 13.758], [4.4, 3.028, 5.413], [7.898, 8.583, 10.538], [3.531, 5.275, 6.807], [5.044, 3.121, 9.89], [4.42, 5.398, 10.713], [7.236, 1.981, 5.661], [2.794, 10.474, 6.325], [9.833, 9.723, 6.073], [7.792, 6.409, 5.223], [8.702, 1.585, 10.852], [2.964, 4.561, 13.648], [3.943, 6.858, 6.433], [9.961, 1.387, 9.879], [7.516, 4.09, 8.846], [10.112, 6.93, 14.523], [2.828, 7.73, 5.62], [3.059, 2.506, 7.448], [2.815, 0.906, 7.678], [6.588, 9.289, 12.709], [0.233, 1.908, 19.838], [0.085, 9.092, 19.384], [8.862, 7.711, 20.963], [2.254, 8.178, 21.107], [0.418, 5.544, 24.347], [4.089, 9.556, 16.523], [7.184, 8.849, 19.889], [1.032, 0.212, 18.995], [2.169, 8.208, 23.242], [7.417, 5.544, 24.347], [1.821, 5.632, 20.717], [9.556, 0.798, 17.94], [7.419, 6.796, 22.763], [2.758, 8.748, 18.484], [9.167, 8.207, 23.245], [5.161, 0.077, 20.81], [7.416, 4.072, 22.959], [5.665, 2.957, 23.249], [0.417, 9.323, 22.959], [9.166, 4.396, 24.774], [7.419, 0.292, 24.353], [7.415, 1.546, 22.771], [7.845, 3.197, 18.385], [0.418, 0.291, 24.353], [5.672, 9.645, 24.774], [2.168, 4.394, 24.777], [8.542, 3.713, 16.308], [2.664, 0.342, 20.135], [7.42, 9.325, 22.956], [5.644, 8.052, 21.118], [3.647, 5.117, 21.082], [2.504, 3.223, 21.093], [5.662, 1.588, 24.725], [6.94, 5.473, 19.821], [2.166, 6.836, 24.715], [8.187, 5.565, 21.162], [5.667, 6.839, 24.717], [3.916, 5.544, 24.345], [0.62, 3.902, 20.419], [3.914, 4.071, 22.957], [9.165, 9.643, 24.777], [9.169, 1.586, 24.725], [0.508, 7.338, 20.29], [5.412, 8.937, 18.755], [5.811, 8.5, 16.8], [2.165, 1.584, 24.728], [5.832, 3.879, 18.994], [5.665, 4.398, 24.771], [4.139, 1.689, 20.566], [5.377, 3.374, 21.115], [7.939, 1.664, 16.18], [2.165, 2.954, 23.252], [0.417, 6.796, 22.762], [3.918, 6.797, 22.762], [2.17, 9.642, 24.772], [5.635, 5.225, 14.782], [9.17, 6.837, 24.719], [7.841, 0.182, 20.049], [4.322, 5.168, 19.336], [0.417, 1.544, 22.77], [9.93, 5.548, 20.257], [5.102, 6.593, 16.833], [9.165, 2.956, 23.251], [3.979, 9.084, 20.239], [3.914, 1.545, 22.77], [5.67, 8.208, 23.243], [1.054, 4.195, 18.487], [3.92, 0.291, 24.352], [3.922, 9.324, 22.958], [7.67, 8.338, 17.977], [8.701, 1.849, 19.593], [0.417, 4.071, 22.96], [0.614, 6.714, 18.252], [7.379, 5.57, 16.599], [2.665, 9.293, 17.026], [4.894, 2.173, 18.856], [0.838, 5.357, 17.487], [5.889, 5.372, 16.329], [10.391, 6.868, 13.04], [9.366, 1.116, 16.389], [3.043, 3.195, 11.565], [9.734, 10.34, 15.683], [1.369, 6.883, 12.753], [5.047, 7.974, 14.603], [0.864, 3.562, 12.75], [9.683, 8.124, 12.395], [5.432, 4.09, 16.981], [1.895, 8.359, 16.096], [2.961, 6.602, 14.633], [9.965, 5.097, 16.802], [9.506, 8.127, 16.46], [10.174, 2.421, 16.135], [1.951, 5.482, 16.488], [9.055, 3.376, 21.08], [9.692, 5.575, 12.406], [2.588, 1.996, 13.735], [1.862, 0.119, 17.182], [2.422, 3.265, 13.044]]}, "structure_after_r2SCAN": {"cell_angstrom": [10.5, 10.5, 30.0], "elements": "O O O Si O Si O Si O O O Si Si O Si O Si O O Si O O O Si Si O O O Si Si O Si O Si O Si O Si O Si O O Si O Si O O O O Si O O O O O O O O O O Si O Si O Si O O O O O Si O O O O O Hf O Hf Hf Hf Hf O O O O Hf O O Hf O O Hf O O Hf O O Hf O O O Hf O O O O Hf O Hf Hf O O O Hf O Hf O Hf O Hf O O Hf O O O O O O O O O O Hf Hf O Hf O Hf O O Hf O O O P O P P P P O O O O O O O O La O La O O O O O O P", "tags": "00010110010111000001011011011100011010101001101101001010110000110101000111112111221121212222221222112111212122122211121211122221211211212212211211111111111111111111111111", "positions_angstrom": [[5.747, 2.725, 7.567], [1.735, 3.892, 5.598], [0.318, 4.396, 7.744], [6.42, 2.89, 9.069], [6.294, 5.914, 7.427], [3.714, 4.004, 10.326], [0.003, 4.411, 10.289], [0.259, 4.372, 6.117], [9.318, 0.576, 5.336], [6.396, 4.954, 12.206], [5.131, 6.697, 5.331], [9.306, 9.115, 11.072], [0.989, 4.921, 9.127], [8.969, 2.923, 11.761], [8.843, 1.992, 5.996], [10.344, 5.91, 5.714], [7.461, 5.685, 8.529], [9.013, 8.357, 5.976], [1.593, 8.544, 7.7], [6.386, 8.706, 11.11], [6.5, 4.325, 5.376], [5.449, 9.138, 9.872], [8.896, 0.129, 11.59], [5.953, 2.95, 5.978], [1.349, 8.123, 9.26], [5.582, 7.394, 11.668], [3.918, 0.04, 8.563], [7.827, 4.349, 14.36], [6.837, 5.408, 13.693], [4.126, 8.959, 8.952], [9.634, 3.344, 5.507], [9.035, 6.769, 6.178], [1.346, 0.962, 8.369], [10.113, 4.102, 11.812], [7.138, 8.997, 15.279], [6.416, 5.857, 5.797], [0.113, 8.894, 10.073], [2.049, 9.017, 6.218], [7.293, 1.788, 9.959], [10.226, 0.905, 8.4], [6.93, 6.244, 9.928], [4.352, 7.884, 7.67], [3.193, 3.701, 6.326], [1.051, 6.538, 9.232], [5.812, 5.936, 11.063], [0.735, 9.336, 5.36], [2.838, 8.462, 9.851], [2.473, 4.293, 9.323], [9.304, 1.963, 7.565], [6.432, 8.404, 13.911], [8.743, 6.346, 7.751], [9.842, 10.011, 7.673], [7.252, 6.976, 13.686], [4.4, 3.028, 5.413], [7.883, 8.623, 10.453], [3.531, 5.275, 6.807], [5.033, 3.155, 9.878], [4.36, 5.466, 10.584], [7.236, 1.981, 5.661], [2.794, 10.474, 6.325], [9.833, 9.723, 6.073], [7.792, 6.409, 5.223], [8.69, 1.593, 10.844], [2.899, 4.713, 13.577], [3.943, 6.858, 6.433], [9.955, 1.402, 9.873], [7.516, 4.09, 8.846], [10.002, 7.012, 14.496], [2.828, 7.73, 5.62], [3.059, 2.506, 7.448], [2.815, 0.906, 7.678], [6.543, 9.393, 12.597], [-0.133, 1.956, 19.584], [-0.254, 9.102, 19.067], [8.499, 7.744, 20.768], [1.859, 8.211, 20.877], [0.011, 5.561, 24.119], [3.844, 9.752, 16.342], [6.808, 8.895, 19.721], [0.692, 0.257, 18.768], [1.762, 8.226, 23.014], [7.01, 5.562, 24.119], [1.416, 5.667, 20.551], [9.178, 0.79, 17.709], [7.012, 6.814, 22.536], [2.441, 8.928, 18.264], [8.76, 8.225, 23.017], [4.787, 0.144, 20.566], [7.009, 4.09, 22.731], [5.257, 2.974, 23.021], [0.01, 9.34, 22.732], [8.759, 4.414, 24.546], [7.012, 0.309, 24.125], [7.008, 1.563, 22.544], [7.413, 3.19, 18.191], [0.01, 0.308, 24.126], [5.265, 9.662, 24.547], [1.76, 4.412, 24.549], [8.252, 3.801, 16.209], [2.244, 0.379, 20.002], [7.013, 9.343, 22.728], [5.231, 8.078, 20.916], [3.248, 5.166, 20.87], [2.102, 3.259, 20.875], [5.255, 1.606, 24.498], [6.537, 5.481, 19.65], [1.758, 6.854, 24.487], [7.818, 5.568, 20.941], [5.26, 6.857, 24.489], [3.509, 5.562, 24.117], [0.238, 3.939, 20.179], [3.507, 4.088, 22.729], [8.758, 9.66, 24.55], [8.762, 1.604, 24.498], [0.125, 7.364, 20.071], [5.078, 8.999, 18.572], [5.574, 8.664, 16.625], [1.758, 1.602, 24.5], [5.393, 3.91, 18.765], [5.258, 4.416, 24.543], [3.716, 1.729, 20.346], [4.976, 3.399, 20.889], [7.714, 1.762, 15.871], [1.758, 2.971, 23.024], [0.01, 6.813, 22.534], [3.51, 6.814, 22.534], [1.763, 9.66, 24.544], [5.444, 5.412, 14.647], [8.763, 6.855, 24.491], [7.526, 0.208, 19.889], [3.924, 5.242, 19.133], [0.01, 1.562, 22.542], [9.534, 5.574, 19.972], [4.841, 6.749, 16.685], [8.758, 2.974, 23.023], [3.607, 9.135, 20.03], [3.507, 1.563, 22.542], [5.263, 8.226, 23.015], [0.799, 4.252, 18.289], [3.512, 0.309, 24.125], [3.515, 9.342, 22.731], [7.372, 8.431, 17.842], [8.337, 1.863, 19.366], [0.01, 4.088, 22.732], [0.38, 6.768, 18.071], [7.071, 5.608, 16.579], [2.417, 9.495, 16.81], [4.36, 2.264, 18.602], [0.575, 5.416, 17.292], [5.6, 5.501, 16.205], [10.274, 6.895, 13.018], [9.128, 1.223, 16.161], [3.09, 3.246, 11.597], [9.581, 10.497, 15.422], [1.243, 6.914, 12.688], [4.949, 8.166, 14.507], [0.856, 3.604, 12.685], [9.564, 8.119, 12.342], [5.016, 4.23, 16.769], [1.658, 8.546, 15.894], [2.788, 6.751, 14.542], [9.682, 5.173, 16.66], [9.32, 8.329, 16.375], [9.943, 2.538, 16.087], [1.675, 5.557, 16.288], [8.663, 3.402, 20.855], [9.593, 5.573, 12.432], [2.587, 2.155, 13.815], [1.595, 0.308, 16.981], [2.409, 3.373, 13.042]]}, "run_times": ["melt and quench of 2 cells with the learned potential PET-MAD, 64 runs (170 atoms): 2,454 to 5,757 s each on 4 vCPUs (AMD EPYC, Intel Xeon).", "r²SCAN relaxation, 128 runs (170 atoms): 108 to 1,222 s each on 16 vCPUs (AMD EPYC, Intel Xeon).", "HSE06 single point, 4 runs (170 atoms): 408 to 921 s each on 16 vCPUs (AMD EPYC, Intel Xeon)."]}